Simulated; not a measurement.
{"formula": "SrRhN", "space_group": "P4_2/mmc", "property": "optical response and colour of a metal", "method": {"name": "r²SCAN", "program": "dft", "known_error": "In our tests on 21 metals, its reflectance near 633 nm missed the measured one by 4 percentage points in the median, but by 19 to 28 in copper, TiN and AuAl₂, and in an earlier test by 38 in VN."}, "notes": ["The spectrum is that of independent particles, without local fields or spin–orbit coupling. The free electrons' damping isn't calculated, but taken as 0.1 eV. The transitions between bands are smeared by 0.1 eV, and their lifetimes, which would smooth peaks and dips, are left out.", "The lowest plasmon is taken as the first energy at which ε₁ rises through zero with an ε₂ under 2, or under 5 if that zero is sharp. The strongest peak of energy loss can lie far higher. Over 8 eV ε₁ often grazes zero, so the plasmon can be many eV wide, and another zero could have counted. Its energy hasn't been tested against measurement."], "values": {"unscreened_plasma_energy_of_free_electrons_eV": 5.2, "least_unscreened_plasma_energy_over_polarisations_eV": 1.84, "polarisation_of_plasmon_and_onset": "across c", "lowest_plasmon_eV": 10.78, "interband_onset_eV": null, "reflectance_percent": {"450 nm": 44, "550 nm": 36, "633 nm": 51, "650 nm": 52}, "permittivity_at_633_nm": {"ε1": -1.7, "ε2": 3.8}, "dip_in_reflectance": {"wavelength_nm": 520, "reflectance_percent": 33}, "interband_ε2": {"0.5 eV": 29, "0.75 eV": 13, "1 eV": 7.5, "1.25 eV": 6.3, "1.5 eV": 5.3, "2 eV": 3.4, "3 eV": 9.0, "5 eV": 3.2}, "plasmonic_quality_−ε1/ε2_at_633_nm": 0.45, "colour_CIELAB": {"L*": 69, "a*": 15, "b*": -4, "C*": 16}, "sunlight_absorbed_by_an_opaque_piece_percent": 44, "daylight_through_a_10_nm_film_percent": 54, "width_of_hyperbolic_range_eV": 0.55, "absorption_of_a_small_sphere_in_water_um2_per_um3": {"400 to 700 nm": 28, "700 to 1350 nm": 6.5}, "mean_interband_ε2_from_800_to_2500_nm": 10}, "structure": {"cell": {"a": 3.765, "c": 7.783}, "sites": [["Sr", "2e", 0, 0, 0.25], ["Rh", "2b", 0.5, 0.5, 0], ["N", "2c", 0, 0.5, 0]], "relaxed_in": "r²SCAN", "starting_structure": "a calculated one from the Open Quantum Materials Database"}, "ground_state": {"method": "r²SCAN", "program": "dft", "energy_above_hull_meV_per_atom": 0, "magnetic_order": "none"}, "notes_on_the_results": {"notes": ["A reflectance is a flat surface's at normal incidence, and the colour is that of its mirror reflection in daylight. They and ε are means over polarisations. The film is free-standing, and the sunlight is AM1.5G. The sphere is far smaller than the wavelength, and a value for a range is a mean over photon energy. The dip is the lowest clear local minimum from 390 to 750 nm, and its place is only rough.", "The crystal is so anisotropic that the film is calculated from the whole tensor of ε, and not from its mean. The film's value is the daylight that passes through flat grains which are much wider than the wavelength, averaged over all their orientations, for unpolarised light that falls face on. A single crystal 10 nm thick would pass 49 to 61%, depending on its orientation. A film whose grains are far smaller than its thickness would pass 55%, by Bruggeman's effective medium. We haven't tested either model of the grains against a measured film, and grains of a size between them can give a value outside both.", "The free electrons' plasma energy is 5.20 eV (6.2 across c and 1.8 along c). The plasmon is given for light polarised across c, where the crystal conducts best. That polarisation's ε₁ first rises through zero at 3.97 eV, but with an ε₂ of 3.0 that is too damped to count as a plasmon. With such a loss a zero counts only if its width is under a fifth of its energy, and this one's width is 1.76 eV. The lowest zero that is sharp, or has little loss, is the plasmon at 10.78 eV.", "Up to 8 eV, the mean ε₂ of the transitions between bands has a local peak of 9.2 at 3.0 eV. For light polarised across c, the ε₂ of the transitions between bands is already over 1 at 0.3 eV, the lowest energy that is looked at, so no onset is given. A clear window, in which it stays under 1 just above the plasmon, is looked for only where the plasmon lies under 5 eV.", "At 633 nm, by axis, ε is −5.9 + 4.5i across c and 6.7 + 2.4i along c. Depending on the polarisation, it reflects 66% across c and 21% along c, a contrast of 44 points by the unrounded values.", "Between 0.5 and 5 eV, a small sphere of it in water absorbs with its most prominent peak at 2.11 eV, where its cross-section for each volume is 35 μm² per μm³ and ε is −3.5 + 4.5i for the polarisation that absorbs most. By 5 eV that cross-section has risen further, to 58. The sphere's plasmon needs ε₁ near −3.5 and a small ε₂.", "From 1.49 eV to 2.04 eV the crystal is hyperbolic: ε₁ is negative for one polarisation and positive for another, and in both larger in size than ε₂. The loss matters least at 1.77 eV, where ε is −9.2 + 5.3i across c and 5.1 + 2.8i along c. Its lower end is set by the positive ε₁, and just beyond it ε is 4.0 + 4.0i along c. Its upper end is set by the negative ε₁, and just beyond it ε is −4.4 + 4.4i across c."]}, "run_times": {"this_property": ["r²SCAN single point with independent-particle optics (6 atoms, 512 k-points, 87 bands, k·p interpolation between the k-points): 53 s on 4 vCPUs (AMD EPYC)."]}}